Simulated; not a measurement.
{"material": "amorphous B₀.₇Nb₀.₃O₁.₈ on 4H-SiC", "family": "amorphous insulators on GaN and silicon carbide", "design": {"channel": "4H-SiC", "host": "B", "guest": "Nb", "share": 0.3, "nitrogen": 0}, "what": "one cell of amorphous B₀.₇Nb₀.₃O₁.₈", "formula": "Nb12B28O72", "method": "Quenched from the melt with the learned potential PET-MAD, which also gave the vibrations, and relaxed with its cell in r²SCAN (our DFT code). The gap with vibrations is from one snapshot, so its difference from the gap at rest is noisy. A gap is at Γ. It passes over one filled level for every 20 anions, and up to as many empty ones that are spread over fewer than ten atoms. The optical permittivity is from r²SCAN in VASP.", "check_against_measurements": {"summary": "Barriers for holes were compared with 18 photoemission values from three groups, mostly of simple oxides on GaN. A change of insulator within one group's values was 0.63 eV off, against 1.03 eV for predicting no change, but among the metal oxides alone it was hardly better than predicting no change. Barriers for electrons failed the same check (1.6 eV off, no better than no change), and oxynitrides, the interface's own dipole and the other properties are unchecked.", "properties": {"barrier for holes": {"bar": "missed, with an error in a change of 0.63 eV, where 0.5 was allowed and predicting no change gives 1.03", "least_change_taken_as_resolved": "0.65 eV"}}, "failed": {"barrier for electrons": "an error in a change of 1.63 eV, against a bar of 0.50 and 1.60 for predicting no change"}}, "known_limit": "Against 12 measured cases on GaN and SiC, ten of this method's conduction edges were within about 0.8 eV, as often high as low. MgO's was about 3 eV too low, and that of an oxide of Al and Ti 1.5 eV too high. So a change in the barrier for electrons between insulators was no better than predicting none.", "caveats": ["By our own rule, a cell is partly crystallised if its cations' strongest Bragg peak is over half a perfect crystal's. Glassy ones have 0.15 to 0.4 of it, and some lie between.", "The hybrid's gaps of these glasses can miss those of real films by about 2 eV either way. Silica's is 9.9 eV against a measured 8.9 (Afanas'ev and Stesmans, 2000), and MgO's barriers on GaN are 2.3 eV for holes and 0.1 for electrons, against a measured 1.2 and 2.8 (Supardan and colleagues, 2019)."], "quench_ps": 13.8, "partly_crystallised": false, "density_g_cm3": 2.317, "optical_permittivity_zz": 2.553, "gap_ev": {"r2scan": 3.71, "hse06": 4.864, "dielectric_dependent_pbe0": 7.048, "dielectric_dependent_pbe0_with_vibrations": 6.739}, "cations": {"B": {"anions_around": 3.071, "median_bond_angstrom": 1.372}, "Nb": {"anions_around": 5.5, "median_bond_angstrom": 1.935}}, "largest_force_left_ev_angstrom": 0.074, "structure_from_learned_potential": {"lattice_angstrom": [[12.27, 0.0, 0.0], [0.0, 12.27, 0.0], [0.0, 0.0, 12.27]], "sites_fractional": [["O", 0.4678, 0.1768, 0.357], ["O", 0.4111, 0.8542, 0.3371], ["O", 0.7109, 0.1016, 0.161], ["B", 0.2996, 0.1527, 0.2169], ["O", 0.1888, 0.9104, 0.0555], ["Nb", 0.1121, 0.4726, 0.0296], ["B", 0.7121, 0.2366, 0.9012], ["O", 0.3832, 0.446, 0.6509], ["Nb", 0.0994, 0.0241, 0.1366], ["O", 0.3559, 0.5669, 0.7975], ["O", 0.5225, 0.5038, 0.4098], ["O", 0.3075, 0.0798, 0.6722], ["O", 0.9082, 0.6712, 0.7488], ["O", 0.3855, 0.0534, 0.4766], ["O", 0.7415, 0.1687, 0.9855], ["Nb", 0.062, 0.7753, 0.2541], ["B", 0.3538, 0.1146, 0.9147], ["Nb", 0.3142, 0.9545, 0.5698], ["O", 0.1806, 0.3401, 0.0202], ["Nb", 0.2657, 0.6482, 0.8914], ["O", 0.8276, 0.9037, 0.7887], ["B", 0.6907, 0.0895, 0.0549], ["B", 0.6202, 0.9826, 0.901], ["B", 0.8701, 0.9699, 0.8727], ["O", 0.0367, 0.2503, 0.8585], ["O", 0.1123, 0.4505, 0.8695], ["O", 0.0958, 0.1524, 0.4967], ["O", 0.9869, 0.8938, 0.1228], ["B", 0.3816, 0.3589, 0.5788], ["O", 0.0236, 0.4333, 0.1519], ["O", 0.7516, 0.3563, 0.6941], ["O", 0.7105, 0.788, 0.7022], ["B", 0.9258, 0.8624, 0.0348], ["O", 0.7372, 0.23, 0.3006], ["O", 0.8834, 0.0781, 0.8506], ["O", 0.5816, 0.0591, 0.8308], ["Nb", 0.084, 0.9225, 0.7128], ["O", 0.035, 0.6719, 0.1346], ["B", 0.2958, 0.1898, 0.665], ["O", 0.2304, 0.5752, 0.024], ["O", 0.0513, 0.1107, 0.258], ["B", 0.3829, 0.1189, 0.3876], ["O", 0.6941, 0.4858, 0.5655], ["O", 0.1305, 0.9228, 0.2683], ["O", 0.2055, 0.2388, 0.7135], ["Nb", 0.8493, 0.7596, 0.6349], ["B", 0.3957, 0.8556, 0.2277], ["B", 0.8935, 0.2698, 0.5108], ["B", 0.3532, 0.4617, 0.7555], ["O", 0.9224, 0.2967, 0.0629], ["O", 0.2528, 0.1615, 0.9148], ["O", 0.1557, 0.7026, 0.3263], ["Nb", 0.1003, 0.0428, 0.3888], ["O", 0.9468, 0.2227, 0.5975], ["B", 0.7097, 0.5892, 0.5287], ["B", 0.5318, 0.6087, 0.4371], ["O", 0.3578, 0.7759, 0.1585], ["O", 0.9718, 0.9721, 0.4267], ["O", 0.6352, 0.0052, 0.0097], ["O", 0.6122, 0.2475, 0.8592], ["O", 0.2294, 0.1057, 0.1417], ["O", 0.8369, 0.3658, 0.5208], ["O", 0.3766, 0.2225, 0.1896], ["O", 0.4356, 0.1802, 0.8746], ["B", 0.5411, 0.1605, 0.856], ["B", 0.9472, 0.3512, 0.1578], ["O", 0.893, 0.221, 0.4119], ["O", 0.8952, 0.445, 0.7923], ["O", 0.4709, 0.3623, 0.294], ["O", 0.3929, 0.3741, 0.4713], ["O", 0.0461, 0.9193, 0.85], ["Nb", 0.194, 0.2944, 0.8586], ["O", 0.5692, 0.224, 0.1989], ["B", 0.0286, 0.1471, 0.5884], ["O", 0.231, 0.8823, 0.6893], ["Nb", 0.9333, 0.193, 0.9458], ["O", 0.0181, 0.0991, 0.0297], ["O", 0.0427, 0.0656, 0.661], ["Nb", 0.0095, 0.5562, 0.7797], ["O", 0.2822, 0.1165, 0.3266], ["O", 0.901, 0.3274, 0.2543], ["O", 0.8393, 0.8556, 0.5062], ["O", 0.0666, 0.5251, 0.6568], ["B", 0.9806, 0.6699, 0.0369], ["O", 0.9401, 0.7986, 0.3497], ["O", 0.3387, 0.7752, 0.9314], ["B", 0.4602, 0.413, 0.3892], ["O", 0.8651, 0.9384, 0.9798], ["B", 0.7635, 0.4047, 0.5933], ["O", 0.9196, 0.7558, 0.0009], ["O", 0.3711, 0.253, 0.6144], ["O", 0.3178, 0.3824, 0.8256], ["O", 0.4086, 0.9523, 0.1694], ["O", 0.4032, 0.8335, 0.5279], ["B", 0.9138, 0.8735, 0.4284], ["B", 0.7241, 0.8584, 0.7866], ["B", 0.8415, 0.2583, 0.3184], ["B", 0.8184, 0.3703, 0.7799], ["O", 0.4517, 0.6822, 0.4149], ["B", 0.4236, 0.788, 0.4264], ["O", 0.194, 0.95, 0.48], ["O", 0.9921, 0.5784, 0.9731], ["O", 0.6292, 0.6471, 0.4804], ["O", 0.3741, 0.0122, 0.952], ["O", 0.6458, 0.882, 0.8611], ["Nb", 0.3334, 0.8902, 0.0427], ["B", 0.4705, 0.2493, 0.2618], ["O", 0.1382, 0.6714, 0.8243], ["O", 0.8026, 0.2947, 0.8673], ["B", 0.6685, 0.1891, 0.222], ["O", 0.8086, 0.6394, 0.5499], ["O", 0.9974, 0.8241, 0.6368]]}, "structure_after_r2scan": {"lattice_angstrom": [[12.327, -0.111, 0.072], [-0.111, 12.211, -0.242], [0.072, -0.242, 12.238]], "sites_fractional": [["O", 0.4596, 0.1733, 0.3532], ["O", 0.4073, 0.8562, 0.3381], ["O", 0.7217, 0.1147, 0.1613], ["B", 0.2917, 0.1469, 0.2147], ["O", 0.1804, 0.9052, 0.0535], ["Nb", 0.1131, 0.4763, 0.0342], ["B", 0.7202, 0.2406, 0.901], ["O", 0.3875, 0.4494, 0.6502], ["Nb", 0.087, 0.0195, 0.1339], ["O", 0.3596, 0.5701, 0.8015], ["O", 0.5126, 0.505, 0.4092], ["O", 0.332, 0.0801, 0.681], ["O", 0.9252, 0.6658, 0.7348], ["O", 0.3746, 0.0542, 0.4729], ["O", 0.7492, 0.1765, 0.9852], ["Nb", 0.0674, 0.7711, 0.2546], ["B", 0.3573, 0.1228, 0.9221], ["Nb", 0.3135, 0.9598, 0.5736], ["O", 0.1797, 0.344, 0.0221], ["Nb", 0.2704, 0.6515, 0.8984], ["O", 0.8356, 0.89, 0.7749], ["B", 0.7007, 0.0977, 0.0549], ["B", 0.629, 0.9874, 0.9007], ["B", 0.9015, 0.9517, 0.862], ["O", 0.0437, 0.2437, 0.852], ["O", 0.12, 0.4485, 0.8708], ["O", 0.0855, 0.1598, 0.4937], ["O", 0.9789, 0.8887, 0.1255], ["B", 0.3877, 0.3581, 0.58], ["O", 0.024, 0.4387, 0.1576], ["O", 0.7429, 0.3671, 0.7029], ["O", 0.7095, 0.771, 0.7053], ["B", 0.9222, 0.8521, 0.0338], ["O", 0.7259, 0.249, 0.3034], ["O", 0.8869, 0.0693, 0.8531], ["O", 0.5834, 0.0612, 0.836], ["Nb", 0.0763, 0.9311, 0.6971], ["O", 0.0431, 0.6667, 0.1291], ["B", 0.3112, 0.1893, 0.6709], ["O", 0.2333, 0.5798, 0.0277], ["O", 0.0441, 0.1053, 0.2604], ["B", 0.373, 0.118, 0.3844], ["O", 0.6786, 0.4853, 0.572], ["O", 0.1302, 0.9204, 0.2702], ["O", 0.2155, 0.2308, 0.714], ["Nb", 0.8513, 0.7544, 0.6365], ["B", 0.3901, 0.8614, 0.2292], ["B", 0.8806, 0.273, 0.5106], ["B", 0.3579, 0.4641, 0.7567], ["O", 0.9334, 0.2971, 0.0596], ["O", 0.2585, 0.17, 0.9186], ["O", 0.1613, 0.7021, 0.3237], ["Nb", 0.0985, 0.0422, 0.3893], ["O", 0.9332, 0.2264, 0.5956], ["B", 0.699, 0.587, 0.5339], ["B", 0.527, 0.6107, 0.4374], ["O", 0.3574, 0.7823, 0.1536], ["O", 0.9713, 0.9685, 0.4289], ["O", 0.6452, 0.0114, 0.0103], ["O", 0.6198, 0.2509, 0.864], ["O", 0.2203, 0.0998, 0.1404], ["O", 0.8214, 0.3668, 0.5247], ["O", 0.3712, 0.2142, 0.1869], ["O", 0.4426, 0.1864, 0.8857], ["B", 0.5464, 0.1642, 0.8632], ["B", 0.9497, 0.3528, 0.1576], ["O", 0.8833, 0.2264, 0.4086], ["O", 0.9082, 0.4383, 0.7789], ["O", 0.4669, 0.3581, 0.2902], ["O", 0.3939, 0.366, 0.471], ["O", 0.0164, 0.9261, 0.8354], ["Nb", 0.1976, 0.2974, 0.8583], ["O", 0.564, 0.2145, 0.1959], ["B", 0.017, 0.1542, 0.5838], ["O", 0.2214, 0.896, 0.6946], ["Nb", 0.9371, 0.1893, 0.9387], ["O", 0.0167, 0.0952, 0.027], ["O", 0.0319, 0.0723, 0.6544], ["Nb", 0.022, 0.5519, 0.7766], ["O", 0.2721, 0.1157, 0.3262], ["O", 0.8976, 0.3282, 0.2513], ["O", 0.8409, 0.8476, 0.5096], ["O", 0.0905, 0.5163, 0.6596], ["B", 0.981, 0.6609, 0.0364], ["O", 0.948, 0.7892, 0.3544], ["O", 0.3419, 0.7833, 0.9335], ["B", 0.4562, 0.4092, 0.3878], ["O", 0.8719, 0.923, 0.9703], ["B", 0.7499, 0.4079, 0.5999], ["O", 0.9161, 0.7421, 0.0044], ["O", 0.3834, 0.254, 0.6188], ["O", 0.3234, 0.3838, 0.8245], ["O", 0.3964, 0.9624, 0.1792], ["O", 0.3968, 0.8361, 0.5284], ["B", 0.917, 0.8665, 0.4323], ["B", 0.7291, 0.8519, 0.783], ["B", 0.8339, 0.2669, 0.3177], ["B", 0.8234, 0.3703, 0.7767], ["O", 0.4531, 0.6865, 0.4107], ["B", 0.4205, 0.7906, 0.4248], ["O", 0.1844, 0.9586, 0.4947], ["O", 0.9907, 0.5671, 0.9715], ["O", 0.6226, 0.6468, 0.4858], ["O", 0.3723, 0.0201, 0.9588], ["O", 0.6548, 0.8873, 0.8572], ["Nb", 0.3275, 0.9004, 0.0467], ["B", 0.4652, 0.2432, 0.2578], ["O", 0.1422, 0.6711, 0.8343], ["O", 0.8119, 0.2944, 0.8621], ["B", 0.6659, 0.1961, 0.2231], ["O", 0.8008, 0.6329, 0.5519], ["O", 0.0049, 0.8221, 0.6222]]}, "run_times": ["r²SCAN and HSE06 on the channel's crystal in our DFT code (8 atoms): 8 s on 16 vCPUs (Intel Xeon).", "melt, quench and vibrations of the glass with PET-MAD, 6 runs (112 atoms): 1,916 to 3,108 s each on 4 vCPUs (AMD EPYC).", "r²SCAN relaxation of the glass in our DFT code, 6 runs (112 atoms): 292 to 1,281 s each on 16 vCPUs (AMD EPYC, Intel Xeon).", "levels of the glass in our DFT code, once with HSE06 and twice with dielectric-dependent PBE0, 6 runs (112 atoms): 316 to 474 s each on 16 vCPUs (AMD EPYC, Intel Xeon).", "melt and quench of the insulator on the channel with PET-MAD, 10 runs (292 atoms): 987 to 1,894 s each on 16 vCPUs (AMD EPYC, Intel Xeon).", "r²SCAN relaxation of the stack in our DFT code, 10 runs (388 atoms): 258 to 511 s each on 16 vCPUs (AMD EPYC, Intel Xeon)."]}